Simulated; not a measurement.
{"formula": "C6H18ClN3O7S", "space_group": "P31c", "property": "orbital make-up of the electronic states", "method": {"name": "r²SCAN+rVV10, with Löwdin's projections of the states", "program": "our DFT code", "known_error": "In our tests on 61 crystals, our DFT code and VASP agreed within 0.05 eV on a centre and 1 point on a share nine times in ten, but another choice of orbitals often changes a share by 10 to 60% of itself, and typically moves a centre by 0.1 eV, or by 0.3 for an early metal's d and 0.7 for a metal's p."}, "notes": ["Our DFT code projects the states on free atoms' orbitals, made orthogonal by Löwdin's method, and our own script averages over energy, so counts and shares are approximate.", "A shell's centre is the mean energy of the middle 80% of its filled states, over all its element's atoms, and its marks are the means around their 10% and 90% points. Its count includes its share of the bonds, so a formally empty shell has one too.", "What a shell has below the lowest energy that is counted, as in the 2s bands of N, O and F, is left out, so its count can be short.", "Energies are from the valence-band top, and states are counted down to −12 eV. A shell may have gaps between its marks, so its centre is a mean and needn't be a level. Weight in a distant band can pull a mark far out, and the centre too.", "The shares of the highest filled and the lowest empty state are means over any states that are degenerate with them. Those within 0.3 eV can differ, since a flatter band nearby can outweigh that state.", "The rest of the states lies in shells that aren't named, such as most elements' outer s, or in no orbital, as between the atoms.", "The remaining notes are on the crystal's structure and ground state.", "In a crystal of molecules, the gap in r²SCAN+rVV10 was typically 35 to 45% narrower than by G₀W₀ in our tests."], "values": {"filled_shells": {"C 2p": {"electrons_per_atom": 2.6, "centre_eV": -5.1, "lower_mark_eV": -9.0, "upper_mark_eV": -1.5}, "H 1s": {"electrons_per_atom": 0.5, "centre_eV": -6.03, "lower_mark_eV": -9.1, "upper_mark_eV": -2.1}, "O 2p": {"electrons_per_atom": 4.8, "centre_eV": -2.86, "lower_mark_eV": -7.3, "upper_mark_eV": -0.4}, "N 2p": {"electrons_per_atom": 3.9, "centre_eV": -6.85, "lower_mark_eV": -8.9, "upper_mark_eV": -3.3}, "S 3p": {"electrons_per_atom": 1.2, "centre_eV": -5.9, "lower_mark_eV": -7.1, "upper_mark_eV": -4.0}, "Cl 3p": {"electrons_per_atom": 5.7, "centre_eV": -0.23, "lower_mark_eV": -0.8, "upper_mark_eV": 0.0}}, "shares_within_0.3_eV_of_the_valence_band_top_percent": {"Cl 3p": 61, "O 2p": 24, "C 2p": 7, "N 2p": 4, "H 1s": 3, "the rest": 2}, "shares_within_0.3_eV_of_the_conduction_band_bottom_percent": {"H 1s": 45, "C 2p": 15, "O 2p": 2, "the rest": 37}, "shares_of_the_highest_filled_state_percent": {"Cl 3p": 54, "O 2p": 28, "C 2p": 10, "H 1s": 3, "N 2p": 3, "the rest": 1}, "shares_of_the_lowest_empty_state_percent": {"H 1s": 46, "C 2p": 15, "O 2p": 1, "the rest": 38}}, "structure": {"cell": {"a": 8.295, "c": 9.454}, "sites": [["C", "6c", 0.0001, 0.1795, 0], ["C", "6c", 0.0006, 0.8278, 0.0482], ["H", "6c", 0.0013, 0.2963, 0.556], ["H", "6c", 0, 0.8257, 0.1639], ["H", "6c", 0.0323, 0.6665, 0.3921], ["H", "6c", 0.0362, 0.3328, 0.3295], ["H", "6c", 0.1049, 0.6474, 0.5525], ["H", "6c", 0.125, 0.6641, 0.0145], ["O", "2b", "1/3", "2/3", 0.0604], ["O", "6c", 0.0049, 0.2075, 0.8522], ["O", "6c", 0.1378, 0.5631, 0.2678], ["N", "6c", -0.0019, 0.6578, -0.002], ["S", "2b", "1/3", "2/3", 0.2199], ["Cl", "2b", "1/3", "2/3", 0.6653]], "relaxed_in": "r²SCAN+rVV10", "starting_structure": "a measured one from the Crystallography Open Database"}, "ground_state": {"method": "r²SCAN+rVV10", "program": "our DFT code", "energy_above_hull_meV_per_atom": 119, "magnetic_order": "none"}, "run_times": {"this_property": ["Our DFT code, r²SCAN+rVV10 single point with density of states (72 atoms, 48 k-points, 384-point k-mesh for the density of states): 4.9 min on 16 vCPUs (Intel Xeon)."]}}